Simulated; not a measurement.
{"formula": "CsLaO2", "space_group": "P6_3/mmc", "property": "Bader charges", "method": {"name": "r²SCAN, with Bader's analysis of the density", "program": "our DFT code", "known_error": "In our tests on over 100 crystals, our DFT code's and VASP's mean charges of an element differed by 0.01 e in the median, and by about 0.3 e at most, in perchlorates, where our DFT code's match a calculation with all the electrons."}, "notes": ["A Bader charge is not an oxidation state: in a salt it's usually smaller, and in an alloy it also counts how the atoms share the space.", "Our own script averages the atoms' charges, and gives any maximum of the density on a bond between two like atoms of a non-metal or metalloid to those atoms.", "The remaining notes are on the crystal's structure and ground state.", "The gap in r²SCAN is typically 20 to 30% too narrow, by our tests."], "structure": {"cell": {"a": 3.768, "c": 13.761}, "sites": [["Cs", "2c", "1/3", "2/3", 0.25], ["La", "2a", 0, 0, 0], ["O", "4f", "1/3", "2/3", 0.5856]], "relaxed_in": "r²SCAN", "starting_structure": "a calculated one from the Materials Project"}, "values": {"mean_charges_e": {"Cs": 0.78, "La": 2.06, "O": -1.42}, "mean_basin_volumes_Å3": {"Cs": 31.6, "La": 19.5, "O": 16.7}}, "ground_state": {"method": "r²SCAN", "program": "our DFT code", "energy_above_hull_meV_per_atom": 0, "magnetic_order": "none"}, "run_times": {"this_property": ["Our DFT code, r²SCAN single point with Bader charges (8 atoms, 300 k-points): 10 s on 4 vCPUs (Intel Xeon)."]}}